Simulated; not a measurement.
{"formula": "MgNiAl4", "space_group": "Pmma", "property": "electric field gradients and quadrupole couplings", "method": {"name": "r²SCAN", "program": "our DFT code", "known_error": "In our tests on 74 crystals, 83 quadrupole couplings of various elements lay typically 10% from the measured ones, and within 25% four times in five, though small ones can be far off."}, "notes": ["The gradients are for atoms at rest. Vzz is the tensor's principal value of largest size. A coupling is the size of eQVzz/h, for the isotope's tabulated quadrupole moment Q (Stone, IAEA, INDC(NDS)-0833, 2021). A site's number counts its element's sites in the structure's order.", "The gradient at Ni is less sure than the known error says. In our repeats of gradients over 0.3 × 10²¹ V/m² that passed our other checks, our DFT code's and VASP's sizes differed by over a quarter at 17 of 48 sites of Ni and 12 of 44 of Ir, against 4% of all others."], "caution": "Some of these results are doubtful; see the notes after them.", "values": {"sites": {"Mg": {"Vzz_1e21_V_per_m2": -1.61, "asymmetry": 0.55, "isotope": "25Mg", "quadrupole_coupling_size_MHz": 7.73, "highest_NQR_line_MHz": 2.2}, "Ni": {"Vzz_1e21_V_per_m2": -0.81, "asymmetry": 0.05, "isotope": "61Ni", "quadrupole_coupling_size_MHz": 3.18, "highest_NQR_line_MHz": 1.59}, "Al1": {"Vzz_1e21_V_per_m2": -4.05, "asymmetry": 0.43, "Vzz_axis": "towards a neighbouring Ni", "isotope": "27Al", "quadrupole_coupling_size_MHz": 14.3, "highest_NQR_line_MHz": 4.16}, "Al2": {"Vzz_1e21_V_per_m2": -0.41, "asymmetry": 0.04, "Vzz_axis": "along b", "isotope": "27Al", "quadrupole_coupling_size_MHz": 1.45, "highest_NQR_line_MHz": 0.434}, "Al3": {"Vzz_1e21_V_per_m2": 1.22, "asymmetry": 0.02, "Vzz_axis": "at 77° to its shortest bond (to Ni)", "isotope": "27Al", "quadrupole_coupling_size_MHz": 4.32, "highest_NQR_line_MHz": 1.3}}}, "structure": {"cell": {"a": 7.68, "b": 3.865, "c": 6.524}, "sites": [["Mg", "2e", 0.25, 0, 0.4042], ["Ni", "2e", 0.25, 0, 0.7997], ["Al", "2a", 0, 0, 0], ["Al", "2f", 0.25, 0.5, 0.0588], ["Al", "4j", 0.0637, 0.5, 0.6945]], "relaxed_in": "r²SCAN", "starting_structure": "a calculated one from the Alexandria database"}, "ground_state": {"method": "r²SCAN", "program": "our DFT code", "energy_above_hull_meV_per_atom": 0, "magnetic_order": "none"}, "notes_on_the_results": {"notes": ["At Al2, a coarser mesh of k-points changes the gradient by 12%.", "By Löwdin's projections, Al1's p orbital along the axis of Vzz holds 0.88 electrons, and the two across it 0.72 each on average; Al2's p orbital along the axis of Vzz holds 0.83 electrons, and the two across it 0.79 each on average; Al3's p orbital along the axis of Vzz holds 0.79 electrons, and the two across it 0.85 each on average. These counts move charge from anions to cations, so they compare only between sites with like neighbours, and to about 0.03 electron. In our tests an imbalance of under 0.2 electron followed the gradient poorly.", "At Mg and Ni, a coarser mesh of k-points may change the gradient by up to a quarter, or by 0.04 × 10²¹ V/m² where it is small."]}, "run_times": {"this_property": ["Our DFT code, r²SCAN single point with electric field gradients, 2 runs (12 atoms): 6 s (480 k-points) and 7 s (924 k-points) on 16 vCPUs (AMD EPYC).", "Our DFT code, r²SCAN single point (12 atoms, 480 k-points): 10 s on 16 vCPUs (AMD EPYC).", "Together these used 6.1 vCPU-minutes."]}}